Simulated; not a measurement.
{"formula": "CuNiTe", "space_group": "C2/m", "property": "band gap", "method": {"name": "HSE06, without phonons or spin–orbit coupling", "program": "dft", "known_error": "In our tests HSE06 closed several narrow gaps, of up to 0.3 eV, and an optical one of 0.75 eV. A zero can also be false where the real crystal has a lower symmetry."}, "notes": ["The calculation keeps the crystal's symmetry, so it could miss a gap that needs orbitals or charges to order, or atoms to pair."], "values": {"band_gap_eV": 0.0, "band_gap_with_spin_orbit_eV": null}, "structure": {"cell": {"a": 7.265, "b": 3.826, "c": 7.588, "beta": 95.03}, "sites": [["Cu", "4i", 0.1613, 0, 0.0527], ["Ni", "4i", 0.4889, 0, 0.1685], ["Te", "4i", 0.1802, 0, 0.7039]], "relaxed_in": "r²SCAN+rVV10", "starting_structure": "a calculated one from the Alexandria database"}, "ground_state": {"method": "r²SCAN+rVV10", "program": "dft", "energy_above_hull_meV_per_atom": 76, "band_gap_eV": 0.0, "band_gap_with_spin_orbit_eV": 0.0, "magnetic_order": "none"}, "notes_on_the_results": {"notes": ["HSE06 with spin–orbit coupling wasn't run, since so plain a metal would have no gap with it either."]}, "run_times": {"this_property": ["HSE06 single point with band energies (6 atoms, 147 k-points, bands at 9 k-points): 21 s on 16 vCPUs (Intel Xeon).", "HSE06 single point (6 atoms, 147 k-points): 27 s on 16 vCPUs (Intel Xeon).", "Together these used 13 vCPU-minutes."]}}